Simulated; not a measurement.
{"film": "Ni", "face": "Ni(111)", "precursor": "Ni(EtCp)2", "co_reactants": ["O2", "NH3"], "abbreviations": {"EtCpH": "1-ethylcyclopentadiene, C7H10", "EtCp": "ethylcyclopentadienyl, C7H9"}, "about": "A calculated cycle of thermal atomic layer deposition (ALD), in growth on one face of the film itself, so it says nothing of nucleation on another material. Its values are calculated, and use a measurement only where they say so. The precursor and the process may never have been tried, and volatility wasn't calculated. * marks an adsorbed species, (g) a gas and (s) a solid. Formulas show which atoms are joined, and no multiple bonds.", "caveat": "In rev-vdW-DF2's tests of this slab with Cl, CO and an adatom, a finer k-mesh than the energies' moved an energy of adsorption by up to 0.01 eV (0.8%), a wider cell (where the site was the same) by 0.007 eV (0.4%), and more held layers by 0.01 eV (0.6%), where the percentages are of those energies' mean size. r²SCAN+rVV10 makes the clean slab a stronger magnet than rev-vdW-DF2 does (0.81 μB an atom against 0.65), and can stand apart on it: counted from CH₄ and H₂, it puts a C atom 0.48 eV higher, against at most 0.13 on the pure metals without spin.", "series": ["Thermal ALD on Ni(111) with O2 and then NH3, in which the metal's precursor changes", "Thermal ALD on Ni(111) from Ni(EtCp)2, in which the co-reactant changes", "Thermal ALD from Ni(EtCp)2 and O2 and then NH3, in which the film or its face changes"], "conditions": "Ni(EtCp)2 at 10 Pa for 2 s, then O2 at 100 Pa for 10 s, then NH3 at 100 Pa for 10 s, each followed by 5 s in vacuum.", "method": {"slab": "The slab was cut from the crystal at rev-vdW-DF2's lattice (a = 3.497 Å), and is 6.1 Å thick, with its lowest 50% of atoms held. It's a magnet in rev-vdW-DF2, with up to 0.7 μB on an atom, and the learned potentials that proposed its structures take no spin.", "dft": "Plane-wave PAW DFT in our DFT code. Each adsorbed fragment and each step was calculated alone on a slab about 11 to 14 Å wide. Learned potentials proposed poses and paths, and rev-vdW-DF2 gave the structures and the adsorbates' harmonic vibrations. r²SCAN+rVV10, optB88-vdW and RPBE are single points on those. optB88-vdW is close kin to rev-vdW-DF2, so their agreement shows little. RPBE has no dispersion, and can leave a molecule unbound on those structures, which acts as a false barrier to its landing, so its kinetics means little for bulky precursors.", "network": "The steps were listed by rule: the loss of each ligand, the scissions of small fragments, chosen transfers of H and of ligands, and the ways to volatile products. A step outside that list may be faster. A metal complex or silane that any of our cycles doses is taken only in the pose in which it lands, even where a step makes it on the face. Some have a form that is lower by 0.2 to about 2 eV, so such a step can be far too slow. A larger ligand breaks down only by the one or two routes that a rough search with the learned potential PET-MAD found easiest, and takes H in one order. That choice matters: for one Ru precursor, adding other cycles' carbon fragments cut the growth 7 to 600 times, and the precursor's own deposition thousands of times.", "rates": "Harmonic transition-state theory, on the adsorbates' own modes less a saddle's lowest, with those under 50 cm⁻¹ raised to that, and ideal gases with their full entropy. There's no tunnelling, and equivalent paths count once. Diffusion and a molecule's landing in its adsorbed state are assumed to have no barrier. An atom joins or leaves a solid, with no barrier, as a bare adatom. On a flat face a lone one usually lies well above the solid, so the last ligand may leave more easily at a real step or island. A metal atom can also do so with one of the face's O, as at a kink, and in a further run with one halogen. Either can give etching, which may or may not be real. Where DFT's layers of a compound film's own elements, or of Al or Zn, gather into islands, atoms also pass straight between those and the solids, which can speed etching as well as growth, though a step's values are a lone adatom's. Other atoms first have to leave theirs.", "simulation": "Our own mean-field rate equations, with 15 sites a nm² and nothing fitted to measurements, ran from the clean face for up to 100 cycles. Residues can go on building up for thousands, so even a growth that isn't marked as still changing may later fall, or stop. By-products never return, one with a metal, Si or B but no C or H leaves no faster than its vapour pressure in that functional allows (where it isn't also a reactant, and the calculated solids and 100 Pa of O2 can make it up; RPBE's is often many powers of ten above the others', and can give false etching), and the face keeps its structure. In a cycle, residues stay on top and block the face, and a solid that their chemical potentials favour is only noted. The precursor was also run by itself, on the steps that all its cycles on this face share, and once more with its metal's carbides, nitrides, oxides and phosphides free to grow and one atomic layer of the film within reach. Any carbon of its own can also become graphite, with no barrier, in a third such run, and in no other. In those three its own O, and its N except on a nitride, are crowded as its other fragments are. No other solid has a surface of its own, so the model can miss the growth of an oxide that ends a real window. The cycles ended sooner only where they repeated exactly, or were very slow to integrate. Any others are marked as still changing if their deposit varied by over 5% plus 0.005 atoms a nm² in the last 30, unless they swing. A swing's mean can depend on the time steps. Bare foreign adatoms that are under 1e-20 a site name no solid, unless the face also holds islands of them, or bare carbon chains.", "crowding": "A fragment's binding weakens as in DFT's layers of it, or of one with the same two or more atoms other than H, and steeply beyond the densest, which a small cell can make too sharp for a large ligand. Any other, and NH3, is raised by the layer's spreading pressure times its van der Waals footprint, and if it's volatile by at most its binding. Any attraction in DFT's layers is left out, unless single atoms gather into islands. A gas with a calculated vapour pressure counts as volatile above 1e-4 Pa, a sharp switch that can itself start or stop the growth. Only this cycle's own layers lend their curves, so another cycle on this face may crowd the same fragment differently. A molecule that may lie on top of the layer takes almost no room, so one that evaporates slowly can pile up past a layer. A metal complex's saddle is raised as its reactants are, and any other by the mean of its two sides. There are no hydrogen bonds between unlike species, so NH3 and H2O are hindered too much. In 5678 of our rev-vdW-DF2 calculations of a fragment or a saddle in a layer of another, made after this rule was chosen, the mean rise was 0.52 eV, and 0.80 eV by this rule, whose mean error was 0.50 eV (77% of the rises' mean size). 40% of those layers were of O, CO, Cl or F, and 75% on pure metals. A full layer can jam, since a step's products need their whole size in it, which can give a false lack of growth. Growth can be very sensitive to those sizes: making one residue 7% smaller cut one cycle's a hundredfold, and giving fragments that differ only in H their own sizes, in place of one, moved some onsets by over 200 K, in several functionals alike. The model also assumes that H crowds only H, that bare metal atoms crowd only each other, that a co-reactant's own O, N, halogen, Si, B, Al or Zn species crowd only each other (but for O beside a halide or oxide precursor), and that all the rest crowd each other. In DFT's layers those groups do crowd each other. The assumption stands in for a real layer's defects and for reactions on top of it, so the groups' amounts can add up to more than a real face holds. One further run has a single group. Where a layer was calculated in two cells, and its lone fragment binds more strongly in the wider one than in the narrower, that gain is left out, as is any smaller repulsion."}, "checks_against_measurements": ["This model missed our pass mark against published processes (70% of each outcome right, and temperatures within 50 K, better than guessing their median and 75% in order). So did an earlier version, whose cases guided its changes. It ran at its own doses, on flat faces, and is fitted to no case, but wasn't built blind to any. Growth counted, self-limited or not, at any temperature that the paper tried, unless one foreign solid stayed favoured. The figures are rev-vdW-DF2's. Its new cases are too few for a pass. Of 6 processes that grew the metal, it grew it in 3, but all of those are just old cases with one more dose. In 6 that grew an oxide or a nitride, it grew no metal, but nothing else either. For 7 precursors, its temperatures of decomposition were a mean 219 K from the published ones (42% of the absolute temperature; +162 K with its sign), or 120 K (23%; +40 K) if their carbon can become graphite, against 85 K for guessing their median. Many of the published ones are only upper bounds, and one is disputed. On the old cases, which are no test of the changes, it grew the metal in 19 of the 24 that did (RPBE in 4, and rev-vdW-DF2 in 2 if every adsorbate crowds every other), and wrongly in 3 of the 11 that didn't. It was off by 78 K (16%; +58 K) in 18 lowest reported temperatures of growth, against 47 K for guessing, and by 267 K (50%; +255 K) in 8 of decomposition, or 126 K (24%; +37 K) with graphite, against 86 K. Temperatures outside 50 to 650 °C count as those ends, and without graphite 9 of the 15 precursors didn't decompose below 650 °C. Most of the processes that grew the metal burn the ligands of Ru, Rh or Ir, and none confirms the model's growth from a chloride, or of a silicide or an aluminide.", "The model also missed our pass mark on published processes for Co, Cu, Ni, Pt, W and four nitrides, with no silicide or aluminide among them. They were listed beforehand, but the model was then changed after runs on closely related cycles, and a few weren't calculated. In rev-vdW-DF2 it grew the metal in 13 of 15 that did (7 if every adsorbate crowds every other, and 4 in RPBE), though two of those were only a Cu precursor's own decomposition. The count stayed at 13 until more of nitrogen's steps were added, which made it 14, but that came after these results had been seen, so the gain is no test. It grew the metal in just 2 of 12 more that had been set aside as poorer tests. It grew a conducting nitride in 2 of 10 that did, and only from 450 °C. Of 28 that gave an oxide, another nitride or nothing, it wrongly grew the conductor in 11 (4 with that crowding), and nothing in 14. With O₂ or O₃ as the only co-reactant, all 12 processes of Co, Cu, Ni and W really gave oxides, but it gave the metal in 7. It was off by a mean 122 K (23% of the absolute temperature; +89 K with its sign) in 11 lowest reported temperatures of growth, most of all on the nitrides, against 79 K for guessing their median. In 11 temperatures of decomposition, many only bounds and none on Cu or Ni, it was off by 264 K (51%; +264 K), or 135 K (26%; +84 K) with graphite, against 66 K. Those figures count as 650 °C the 2 that didn't grow below that, and the 7 that didn't decompose (1 with graphite).", "Against the tabulated enthalpies of 26 whole reactions of 12 precursors (halides, carbonyls and RuO₄), for each molecule of precursor, the mean absolute error was 1.57 eV (47% of the mean size) in rev-vdW-DF2, 1.59 (47%) in r²SCAN+rVV10, 1.94 (57%) in optB88-vdW and 1.76 (52%) in RPBE. Every one was too far uphill in every method, so the methods' spread doesn't show this error. VASP repeated three of them in all but RPBE, and was a further 0.05 to 0.36 eV uphill (2% to 13% of the error). In rev-vdW-DF2, 93 differences between them of over 0.3 eV (5.1 on average) were 15% off, and 95% had the right sign. So rev-vdW-DF2 missed our pass mark (0.5 eV and 15%). For 3 that burn two precursors' ligands, the mean absolute error was 5.53 eV (8.9% of the mean size) in rev-vdW-DF2, 4.46 (7.1%) in r²SCAN+rVV10, 5.67 (9.1%) in optB88-vdW and 4.88 (7.8%) in RPBE. So rev-vdW-DF2 missed our pass mark (the same).", "Against 15 barriers of small molecules on Ru, Rh, Ir and NiAl, derived from measurements (three are those of functionals that match molecular beams, one of them RPBE), the mean absolute error was 0.41 eV (46% of the mean size) in rev-vdW-DF2, 0.50 (55%) in r²SCAN+rVV10, 0.35 (39%) in optB88-vdW and 0.16 (18%) in RPBE. On average rev-vdW-DF2 put the 7 from the gas 0.56 eV (77%) too low, the 5 splittings on the surface 0.29 eV (31%) too low and the 3 recombinations 0.28 eV (22%) too high. In rev-vdW-DF2, 29 differences between them of over 0.2 eV (0.87 on average) were 58% off, and 86% had the right sign. So rev-vdW-DF2 missed our pass mark (0.2 eV and 25%, with differences under 50% off and 85% right in sign). RPBE met it. Trends between faces are barely tested. No measured case had a halogen, a precursor or a large ligand, or was on Mo or a silicide.", "Against 9 binding energies of H, O and small molecules on Ru, Rh and Ir, derived from measurements, the mean absolute error was 0.33 eV (29% of the mean size) in rev-vdW-DF2, 0.49 (43%) in r²SCAN+rVV10, 0.33 (29%) in optB88-vdW and 0.29 (25%) in RPBE. In rev-vdW-DF2, all of them were too strong. RPBE's error is mostly that of NH₃ and two alkanes, which it binds too weakly or not at all. In rev-vdW-DF2, 7 differences between them of over 0.2 eV (0.61 on average) were 25% off, and 100% had the right sign. So rev-vdW-DF2 missed our pass mark (0.2 eV and 25%, with differences under 50% off and 85% right in sign). Trends between faces are barely tested. No measured case had a halogen, a precursor or a large ligand, or was on Mo or a compound."], "this_network": {"fragments": 94, "steps": {"with a saddle": 168, "with an estimated top": 4}, "layers": 17}, "how_steps_are_given": "Each functional's list is the reaction energy and the barrier (electronic, in eV), and log10 of the rate constant per second at 200, 300 and 400 °C. All are for the bare face, and count from reactants that lie apart, so crowding changes them. A rate is the constant times each reactant's coverage, and a landing's is for one site at its dose's pressure. The bonds and the prefactor are rev-vdW-DF2's, and the prefactor goes with the electronic barrier at 300 °C. The lists of fastest steps rank only scissions, chosen transfers and desorption, and not additions or most other reverse steps, which may be faster.", "cycle": {"simulation": "rev-vdW-DF2's at 300 °C", "outcome": "self-limited growth", "its last cycle's balance for each Ni atom, to two figures, without traces but with side reactions, which an endless supply of gas can make huge": "Ni(EtCp)2(g) + 13 O2(g) → Ni(s) + 12 CO2(g) + 2.3 CO(g) + 7.8 H2(g) + 1.2 H2O(g)", "route": "One closed route along that cycle's net flows, for one unit of Ni. Others run beside it, so its net reaction needn't be the balance. On balance this route takes up no NH3.", "net": {"reaction": "Ni(EtCp)2(g) + 14 O2(g) → Ni(s) + 14 CO2(g) + 9 H2(g)", "electronic energy, and free energy at 200, 300 and 400 °C with each gas at 1 bar, in eV": {"rev-vdW-DF2": [-55.26, -60.59, -61.45, -62.33], "r²SCAN+rVV10": [-53.63, -58.96, -59.81, -60.7], "optB88-vdW": [-55.63, -60.96, -61.81, -62.69], "RPBE": [-54.84, -60.17, -61.02, -61.91]}, "agreement": "The functionals agree on the sign at 300 °C, where they differ by up to 2.00 eV, or 3% of its mean size.", "by_other_methods": {"about": "Enthalpy at 298 K, partly from measurement. The gases and the solid's free atoms are in each method, in Gaussians, with rev-vdW-DF2's vibrations. The atoms condense by their elements' measured enthalpies of sublimation (CRC Handbook, 2000), and a compound forms from its elements in rev-vdW-DF2. It has no spin–orbit coupling, whose lowering of a heavy atom would put deposition further downhill. No rate or simulation uses it. Against the tabulated enthalpies of 12 reductions of gaseous halides and oxides by H₂, the mean absolute error was 0.46 eV (20% of the mean size) in ωB97M-V, 0.55 (23%) in ωB97M(2) and 0.35 (15%) in CCSD(T). So ωB97M-V missed our pass mark (0.5 eV and 15%). On the 26 reactions by which the slabs' methods were checked, the mean absolute error was 0.72 eV (21% of the mean size) in ωB97M-V, 0.85 (25%) in ωB97M(2) and 0.32 (9.4%) in CCSD(T). On the 3 that burn ligands, the mean absolute error was 1.68 eV (2.7% of the mean size) in ωB97M-V, 1.68 (2.7%) in ωB97M(2) and 0.32 (2.1%) in CCSD(T) (on the 1 that gave a value). No scored case had Rh or Ir. The double hybrid ωB97M(2) can break down on Ni and Co complexes: it gives 4.0 eV for Ni(CO)4 → Ni + 4 CO, over twice CCSD(T)'s 1.9. No scored case had Co.", "enthalpy_at_25_°C_eV": {"ωB97M-V": -57.77, "ωB97M(2)": -57.44}}}, "doses": [{"dose": "Ni(EtCp)2", "sum": "Ni(EtCp)2(g) + 4 O* → Ni(s) + 2 CCHCHCHC* + 6 H2(g) + 4 CO*", "steps": [{"step": "Ni(EtCp)2(g) → Ni(EtCp)2*", "rev-vdW-DF2": [-2.01, 0.0, 3.7, 3.7, 3.6], "r²SCAN+rVV10": [-1.93, 0.0, 3.7, 3.7, 3.6], "optB88-vdW": [-2.01, 0.0, 3.7, 3.7, 3.6], "RPBE": [0.13, 0.13, -4.0, -3.6, -3.4]}, {"step": "Ni(EtCp)2* → Ni(cyclo[C(CHCH3)CHCHCHCH])(EtCp)* + H*", "rev-vdW-DF2": [-1.76, 0.45, 9.6, 10.2, 10.7], "r²SCAN+rVV10": [-1.85, 0.47, 9.5, 10.1, 10.6], "optB88-vdW": [-1.5, 0.59, 8.2, 9.1, 9.7], "RPBE": [-0.08, 0.79, 6.1, 7.3, 8.2], "bonds_at_the_saddle": "C–H 1.46 Å", "log10_prefactor": 14.2}, {"step": "Ni(cyclo[C(CHCH3)CHCHCHCH])(EtCp)* → Ni(EtCp)* + cyclo[C(CHCH3)CHCHCHCH]*", "rev-vdW-DF2": [-0.31, 8.8, 9.6, 10.2], "r²SCAN+rVV10": [-0.16, 0.47, 7.8, 8.8, 9.5], "optB88-vdW": [-0.51, 0.21, 10.7, 11.1, 11.5], "RPBE": [-1.31, 0.09, 11.9, 12.1, 12.3], "bonds_at_the_saddle": "Ni–C 2.59 Å", "log10_prefactor": 13.0}, {"step": "Ni(EtCp)* + O* → NiO(EtCp)*", "rev-vdW-DF2": [0.17, 0.35, 9.0, 9.6, 10.1], "r²SCAN+rVV10": [-0.05, 0.24, 10.1, 10.5, 10.9], "optB88-vdW": [0.17, 0.33, 9.1, 9.8, 10.2], "RPBE": [0.24, 0.41, 8.3, 9.1, 9.6], "bonds_at_the_saddle": "Ni–O 2.38 Å", "log10_prefactor": 12.7}, {"step": "NiO(EtCp)* → NiO* + (EtCp)*", "note": "Its top is the highest of several saddles.", "rev-vdW-DF2": [0.23, 0.54, 7.4, 8.3, 8.9], "r²SCAN+rVV10": [0.44, 0.77, 4.9, 6.2, 7.1], "optB88-vdW": [0.36, 0.64, 6.3, 7.4, 8.1], "RPBE": [0.82, 1.32, -1.0, 1.4, 3.0], "bonds_at_the_saddle": "Ni–C 3.07 Å", "log10_prefactor": 13.0}, {"step": "(EtCp)* → cyclo[C(CHCH3)CHCHCHCH]* + H*", "rev-vdW-DF2": [-0.3, 0.35, 10.4, 10.8, 11.1], "r²SCAN+rVV10": [-0.27, 0.36, 10.3, 10.7, 11.0], "optB88-vdW": [-0.25, 0.43, 9.5, 10.1, 10.5], "RPBE": [0.04, 0.65, 7.2, 8.2, 8.8], "bonds_at_the_saddle": "C–H 1.45 Å", "log10_prefactor": 13.9}, {"step": "cyclo[C(CHCH3)CHCHCHCH]* → cyclo[C(CHCH2)CHCHCHCH]* + H*", "times": "2", "rev-vdW-DF2": [-0.19, 0.54, 8.6, 9.3, 9.9], "r²SCAN+rVV10": [0.45, 9.5, 10.1, 10.6], "optB88-vdW": [-0.06, 0.68, 7.0, 8.1, 8.8], "RPBE": [0.11, 0.76, 6.2, 7.4, 8.2], "bonds_at_the_saddle": "C–H 1.42 Å", "log10_prefactor": 14.1}, {"step": "cyclo[C(CHCH2)CHCHCHCH]* → cyclo[C(CHCH)CHCHCHCH]* + H*", "times": "2", "rev-vdW-DF2": [-0.01, 0.61, 7.6, 8.6, 9.3], "r²SCAN+rVV10": [-0.03, 0.65, 7.2, 8.2, 8.9], "optB88-vdW": [0.05, 0.68, 6.9, 8.0, 8.7], "RPBE": [0.09, 0.71, 6.6, 7.7, 8.5], "bonds_at_the_saddle": "C–H 1.73 Å", "log10_prefactor": 14.0}, {"step": "cyclo[C(CHCH)CHCHCHCH]* → cyclo[C(CHC)CHCHCHCH]* + H*", "times": "2", "rev-vdW-DF2": [-0.04, 0.58, 8.1, 9.0, 9.6], "r²SCAN+rVV10": [0.05, 0.62, 7.6, 8.6, 9.3], "optB88-vdW": [-0.01, 0.61, 7.7, 8.7, 9.4], "RPBE": [0.02, 0.64, 7.4, 8.4, 9.2], "bonds_at_the_saddle": "C–H 1.77 Å", "log10_prefactor": 14.1}, {"step": "cyclo[C(CHC)CHCHCHCH]* → CHCHCHCHCCHC*", "times": "2", "rev-vdW-DF2": [0.61, 0.86, 4.5, 6.0, 7.1], "r²SCAN+rVV10": [0.55, 0.95, 3.5, 5.2, 6.4], "optB88-vdW": [0.67, 0.94, 3.7, 5.4, 6.5], "RPBE": [0.71, 0.96, 3.5, 5.2, 6.4], "bonds_at_the_saddle": "C–C 2.02 Å", "log10_prefactor": 13.6}, {"step": "CHCHCHCHCCHC* → CCHCHCHCCHC* + H*", "times": "2", "rev-vdW-DF2": [-0.1, 0.5, 8.9, 9.7, 10.3], "r²SCAN+rVV10": [-0.09, 0.49, 8.9, 9.7, 10.3], "optB88-vdW": [-0.1, 0.52, 8.6, 9.5, 10.1], "RPBE": [-0.09, 0.53, 8.5, 9.4, 10.0], "bonds_at_the_saddle": "C–H 1.70 Å", "log10_prefactor": 14.1}, {"step": "CCHCHCHCCHC* → CCHCHCHC* + CHC*", "times": "2", "rev-vdW-DF2": [-0.25, 0.89, 4.8, 6.4, 7.5], "r²SCAN+rVV10": [-0.1, 1.02, 3.4, 5.2, 6.5], "optB88-vdW": [-0.3, 0.86, 5.1, 6.7, 7.7], "RPBE": [-0.55, 0.64, 7.4, 8.5, 9.3], "bonds_at_the_saddle": "C–C 1.98 Å", "log10_prefactor": 14.2}, {"step": "NiO* → Ni(s) + O*, as at a kink, with no saddle by assumption", "reaction_energy_eV": {"rev-vdW-DF2": -1.32, "r²SCAN+rVV10": -1.31, "optB88-vdW": -1.27, "RPBE": -1.27}}, {"step": "CCHCHCHC* + O* → CCHCHCHCO*", "times": "2", "rev-vdW-DF2": [0.65, 1.5, -2.3, 0.4, 2.4], "r²SCAN+rVV10": [0.62, 1.42, -1.5, 1.1, 3.0], "optB88-vdW": [0.76, 1.52, -2.5, 0.3, 2.3], "RPBE": [0.84, 1.54, -2.7, 0.1, 2.1], "bonds_at_the_saddle": "C–O 1.83 Å", "log10_prefactor": 13.6}, {"step": "CCHCHCHCO* → CHCHCHC* + CO*", "times": "2", "rev-vdW-DF2": [-0.65, 0.47, 8.7, 9.5, 10.1], "r²SCAN+rVV10": [-0.56, 0.55, 7.8, 8.8, 9.5], "optB88-vdW": [-0.62, 0.49, 8.5, 9.4, 10.0], "RPBE": [-0.74, 0.42, 9.3, 10.0, 10.5], "bonds_at_the_saddle": "C–C 1.85 Å", "log10_prefactor": 13.7}, {"step": "CHCHCHC* → CCHCHC* + H*", "times": "2", "rev-vdW-DF2": [-0.07, 0.52, 8.8, 9.6, 10.2], "r²SCAN+rVV10": [-0.01, 0.53, 8.8, 9.6, 10.2], "optB88-vdW": [-0.05, 0.57, 8.3, 9.2, 9.9], "RPBE": [-0.03, 0.59, 8.2, 9.1, 9.7], "bonds_at_the_saddle": "C–H 1.60 Å", "log10_prefactor": 14.2}, {"step": "CCHCHC* + O* → CCHCHCO*", "times": "2", "rev-vdW-DF2": [0.28, 1.37, -0.8, 1.7, 3.5], "r²SCAN+rVV10": [0.48, 1.5, -2.2, 0.6, 2.5], "optB88-vdW": [0.19, 1.31, -0.2, 2.2, 3.9], "RPBE": [0.02, 1.25, 0.4, 2.7, 4.3], "bonds_at_the_saddle": "C–O 1.85 Å", "log10_prefactor": 13.7}, {"step": "CCHCHCO* → CHCHC* + CO*", "times": "2", "rev-vdW-DF2": [-0.67, 0.52, 8.0, 8.9, 9.5], "r²SCAN+rVV10": [-0.59, 0.46, 8.5, 9.4, 10.0], "optB88-vdW": [-0.57, 0.63, 6.8, 7.9, 8.7], "RPBE": [-0.63, 0.53, 7.8, 8.7, 9.4], "bonds_at_the_saddle": "C–C 1.81 Å", "log10_prefactor": 13.4}, {"step": "CHCHC* → CCHC* + H*", "times": "2", "rev-vdW-DF2": [0.14, 0.79, 6.0, 7.3, 8.2], "r²SCAN+rVV10": [0.15, 0.82, 5.6, 7.0, 7.9], "optB88-vdW": [0.19, 0.84, 5.3, 6.7, 7.7], "RPBE": [0.21, 0.87, 5.0, 6.5, 7.5], "bonds_at_the_saddle": "C–H 1.79 Å", "log10_prefactor": 14.2}, {"step": "CCHC* + CHC* → CCHCCHC*", "times": "2", "rev-vdW-DF2": [-0.48, 0.99, 2.5, 4.4, 5.7], "r²SCAN+rVV10": [-0.52, 1.02, 2.3, 4.2, 5.5], "optB88-vdW": [-0.52, 0.96, 2.9, 4.7, 6.0], "RPBE": [-0.51, 1.02, 2.2, 4.1, 5.5], "bonds_at_the_saddle": "C–C 2.15 Å", "log10_prefactor": 13.1}, {"step": "CCHCCHC* + H* → CCHCHCHC*", "times": "2", "rev-vdW-DF2": [-0.67, 0.56, 7.3, 8.4, 9.1], "r²SCAN+rVV10": [-0.57, 0.55, 7.4, 8.4, 9.2], "optB88-vdW": [-0.84, 0.58, 7.1, 8.2, 8.9], "RPBE": [-1.11, 0.56, 7.3, 8.3, 9.1], "bonds_at_the_saddle": "C–H 1.69 Å", "log10_prefactor": 13.3}, {"step": "2 H* → H2*, with no saddle by assumption", "times": "6", "note": "Many starts of H2* fell apart as they relaxed on the learned potential PET-MAD, so the simulation lets it split and rejoin with no saddle, beside any path that has one. DFT didn't test that.", "reaction_energy_eV": {"rev-vdW-DF2": 0.82, "r²SCAN+rVV10": 0.85, "optB88-vdW": 0.79, "RPBE": 0.76}}, {"step": "H2* → H2(g)", "times": "6", "rev-vdW-DF2": [0.26, 0.26, 11.8, 12.2, 12.4], "r²SCAN+rVV10": [0.35, 0.35, 10.9, 11.4, 11.7], "optB88-vdW": [0.2, 0.2, 12.5, 12.7, 12.9], "RPBE": [0.0, 0.0, 13.0, 13.1, 13.1], "log10_prefactor": 14.4}]}, {"dose": "O2", "sum": "2 CCHCHCHC* + 14 O2(g) + 4 CO* → 14 CO2(g) + 3 H2(g) + 4 O*", "steps": [{"step": "O2(g) → O2*", "times": "14", "rev-vdW-DF2": [-1.67, 0.0, 5.2, 5.1, 5.1], "r²SCAN+rVV10": [-1.82, 0.0, 5.2, 5.1, 5.1], "optB88-vdW": [-1.73, 0.0, 5.2, 5.1, 5.1], "RPBE": [-0.91, 0.0, 5.2, 5.1, 5.1]}, {"step": "O2* → 2 O*, with no saddle by assumption", "times": "14", "note": "Many starts of O2* fell apart as they relaxed on the learned potential PET-MAD, so the simulation lets it split and rejoin with no saddle, beside any path that has one. DFT didn't test that.", "reaction_energy_eV": {"rev-vdW-DF2": -3.28, "r²SCAN+rVV10": -3.46, "optB88-vdW": -3.27, "RPBE": -3.09}}, {"step": "CCHCHCHC* + O* → CCHCHCHCO*", "times": "2", "values": "as above"}, {"step": "CCHCHCHCO* → CHCHCHC* + CO*", "times": "2", "values": "as above"}, {"step": "CHCHCHC* → CCHCHC* + H*", "times": "2", "values": "as above"}, {"step": "CCHCHC* + O* → CCHCHCO*", "times": "2", "values": "as above"}, {"step": "CCHCHCO* → CHCHC* + CO*", "times": "2", "values": "as above"}, {"step": "CHCHC* → CHC* + CH*", "times": "2", "rev-vdW-DF2": [-0.06, 0.92, 3.9, 5.5, 6.7], "r²SCAN+rVV10": [-0.06, 0.89, 4.2, 5.8, 6.9], "optB88-vdW": [-0.04, 0.97, 3.3, 5.1, 6.3], "RPBE": [-0.03, 0.97, 3.3, 5.1, 6.3], "bonds_at_the_saddle": "C–C 2.00 Å", "log10_prefactor": 13.6}, {"step": "CHC* + H* → C2H2*", "times": "2", "rev-vdW-DF2": [-0.31, 0.82, 5.1, 6.6, 7.7], "r²SCAN+rVV10": [-0.29, 0.84, 4.9, 6.5, 7.6], "optB88-vdW": [-0.34, 0.83, 4.9, 6.5, 7.6], "RPBE": [-0.39, 0.85, 4.8, 6.3, 7.5], "bonds_at_the_saddle": "C–H 1.77 Å", "log10_prefactor": 13.8}, {"step": "C2H2* + O* → CHCHO*", "times": "2", "rev-vdW-DF2": [0.75, 1.7, -4.7, -1.6, 0.6], "r²SCAN+rVV10": [0.72, 1.69, -4.7, -1.5, 0.7], "optB88-vdW": [0.66, 1.69, -4.7, -1.5, 0.7], "RPBE": [0.51, 1.72, -4.9, -1.7, 0.5], "bonds_at_the_saddle": "C–O 1.77 Å", "log10_prefactor": 13.3}, {"step": "CHCHO* → HCO* + CH*", "times": "2", "rev-vdW-DF2": [0.09, 0.77, 4.8, 6.2, 7.2], "r²SCAN+rVV10": [0.4, 0.91, 3.4, 5.0, 6.2], "optB88-vdW": [0.11, 0.82, 4.3, 5.8, 6.8], "RPBE": [0.18, 0.85, 4.0, 5.5, 6.5], "bonds_at_the_saddle": "C–C 1.92 Å", "log10_prefactor": 13.0}, {"step": "CH* + O* → HCO*", "times": "4", "rev-vdW-DF2": [0.52, 1.46, -2.2, 0.5, 2.4], "r²SCAN+rVV10": [0.6, 1.5, -2.7, 0.2, 2.1], "optB88-vdW": [0.49, 1.47, -2.3, 0.4, 2.4], "RPBE": [1.47, -2.3, 0.5, 2.4], "bonds_at_the_saddle": "C–O 1.78 Å", "log10_prefactor": 13.4}, {"step": "HCO* → CO* + H*", "times": "6", "rev-vdW-DF2": [-1.26, 0.21, 11.3, 11.7, 11.9], "r²SCAN+rVV10": [-1.22, 0.16, 11.8, 12.1, 12.2], "optB88-vdW": [-1.21, 0.25, 10.9, 11.3, 11.6], "RPBE": [-1.31, 0.22, 11.2, 11.6, 11.8], "bonds_at_the_saddle": "C–H 1.17 Å", "log10_prefactor": 13.5}, {"step": "CO* + O* → CO2*", "times": "14", "rev-vdW-DF2": [1.13, 1.62, -3.8, -0.8, 1.4], "r²SCAN+rVV10": [1.22, 1.52, -2.7, 0.1, 2.1], "optB88-vdW": [1.07, 1.62, -3.7, -0.7, 1.4], "RPBE": [0.49, 1.59, -3.4, -0.5, 1.6], "bonds_at_the_saddle": "O–C 1.59 Å", "log10_prefactor": 13.5}, {"step": "CO2* → CO2(g)", "times": "14", "rev-vdW-DF2": [0.15, 0.15, 12.5, 12.6, 12.7], "r²SCAN+rVV10": [0.22, 0.22, 11.8, 12.0, 12.2], "optB88-vdW": [0.21, 0.21, 11.9, 12.1, 12.3], "RPBE": [-0.08, 0.0, 13.0, 13.1, 13.1], "log10_prefactor": 14.0}, {"step": "2 H* → H2*, with no saddle by assumption", "times": "3", "values": "as above"}, {"step": "H2* → H2(g)", "times": "3", "values": "as above"}]}]}, "competing_reactions": {"fastest_steps_of_each_reactant_and_ligand": {"Ni(EtCp)2*": [{"step": "Ni(EtCp)2* → Ni(cyclo[C(CHCH3)CHCHCHCH])(EtCp)* + H*", "values": "as above"}, {"step": "Ni(EtCp)2* + H* → Ni(EtCp)* + EtCpH*", "note": "Its top isn't a converged saddle, but is held where a learned potential's was.", "rev-vdW-DF2": [-1.13, 9.0, 9.7, 10.2], "r²SCAN+rVV10": [-1.09, 0.27, 10.2, 10.7, 11.0], "optB88-vdW": [-1.18, 0.39, 8.9, 9.6, 10.1], "RPBE": [-0.79, 0.63, 6.4, 7.5, 8.3], "log10_prefactor": 13.1}, {"step": "Ni(EtCp)2* → Ni(EtCp)* + (EtCp)*", "note": "Its top isn't a converged saddle, but is held where a learned potential's was.", "rev-vdW-DF2": [-1.78, 0.51, 7.3, 8.1, 8.7], "r²SCAN+rVV10": [-1.74, 0.47, 7.8, 8.5, 9.0], "optB88-vdW": [-1.75, 0.6, 6.3, 7.3, 8.0], "RPBE": [-1.42, 1.02, 1.9, 3.7, 4.9], "log10_prefactor": 12.6}, {"step": "Ni(EtCp)2* → Ni(EtCp)2(g)", "rev-vdW-DF2": [2.01, 2.01, -2.1, 1.6, 4.1], "r²SCAN+rVV10": [1.93, 1.93, -1.3, 2.2, 4.7], "optB88-vdW": [2.01, 2.01, -2.2, 1.5, 4.1], "RPBE": [-0.13, 0.0, 13.0, 13.1, 13.1], "log10_prefactor": 19.2}], "O2*": [{"step": "O2* → 2 O*", "rev-vdW-DF2": [-3.28, 0.04, 12.4, 12.4, 12.5], "r²SCAN+rVV10": [-3.46, 0.01, 12.7, 12.7, 12.7], "optB88-vdW": [-3.27, 0.04, 12.3, 12.4, 12.4], "RPBE": [-3.09, 0.07, 12.0, 12.1, 12.2], "bonds_at_the_saddle": "O–O 1.51 Å", "log10_prefactor": 12.7}, {"step": "O2* → O2(g)", "rev-vdW-DF2": [1.67, 1.67, -0.8, 2.2, 4.2], "r²SCAN+rVV10": [1.82, 1.82, -2.5, 0.8, 3.1], "optB88-vdW": [1.73, 1.73, -1.4, 1.7, 3.8], "RPBE": [0.91, 0.91, 7.3, 8.9, 10.0], "log10_prefactor": 16.9}], "NH3*": [{"step": "NH3* → NH3(g)", "rev-vdW-DF2": [0.98, 0.98, 5.8, 7.3, 8.4], "r²SCAN+rVV10": [1.05, 1.05, 5.0, 6.7, 7.9], "optB88-vdW": [0.99, 0.99, 5.7, 7.3, 8.4], "RPBE": [0.47, 0.47, 11.1, 11.8, 12.2], "log10_prefactor": 15.9}, {"step": "NH3* + N* → NH2* + NH*", "rev-vdW-DF2": [-0.27, 0.93, 3.7, 5.1, 6.2], "r²SCAN+rVV10": [-0.42, 0.9, 4.0, 5.3, 6.3], "optB88-vdW": [-0.25, 0.94, 3.6, 5.1, 6.1], "RPBE": [-0.13, 0.98, 3.1, 4.7, 5.7], "bonds_at_the_saddle": "N–H 1.16 Å, N–H 1.55 Å", "log10_prefactor": 13.3}, {"step": "NH3* + O* → NH2* + OH*", "rev-vdW-DF2": [0.24, 1.02, 3.0, 4.7, 5.9], "r²SCAN+rVV10": [-0.02, 0.79, 5.3, 6.7, 7.6], "optB88-vdW": [0.25, 1.0, 3.1, 4.8, 6.1], "RPBE": [0.4, 1.07, 2.4, 4.3, 5.6], "bonds_at_the_saddle": "N–H 2.39 Å, H–O 0.98 Å", "log10_prefactor": 13.6}, {"step": "NH3* → NH2* + H*", "rev-vdW-DF2": [0.02, 1.26, 0.5, 2.5, 4.0], "r²SCAN+rVV10": [-0.06, 1.28, 0.3, 2.4, 3.9], "optB88-vdW": [0.07, 1.32, -0.2, 2.0, 3.5], "RPBE": [0.22, 1.45, -1.5, 0.9, 2.6], "bonds_at_the_saddle": "N–H 1.50 Å", "log10_prefactor": 13.6}], "(EtCp)*": [{"step": "(EtCp)* → cyclo[C(CHCH3)CHCHCHCH]* + H*", "values": "as above"}, {"step": "(EtCp)* + O* → cyclo[C(CHCH3)CHCHCHCH]* + OH*", "rev-vdW-DF2": [-0.07, 0.98, 3.8, 5.4, 6.5], "r²SCAN+rVV10": [-0.24, 0.84, 5.4, 6.7, 7.6], "optB88-vdW": [-0.07, 0.98, 3.9, 5.4, 6.6], "RPBE": [0.22, 1.08, 2.9, 4.6, 5.8], "bonds_at_the_saddle": "C–H 1.44 Å, H–O 1.14 Å", "log10_prefactor": 14.1}]}, "the_precursor_alone": {"about": "One dose and purge of the precursor on the clean face at 400 °C, in rev-vdW-DF2's simulation.", "gases_given_off_less_taken_up_per_nm2": {"H2(g)": 8.6, "Ni(EtCp)2(g)": -1.8}, "left_on_each_nm2": {"CCHCHCHC*": 4.9, "CCHCCHC*": 0.082}, "one_of_its_routes": "Ni(EtCp)2(g) → Ni(s) + 14/5 CCHCHCHC* + 24/5 H2(g)", "steps": [{"step": "Ni(EtCp)2(g) → Ni(EtCp)2*", "values": "as above"}, {"step": "Ni(EtCp)2* → Ni(cyclo[C(CHCH3)CHCHCHCH])(EtCp)* + H*", "values": "as above"}, {"step": "Ni(cyclo[C(CHCH3)CHCHCHCH])(EtCp)* → Ni(EtCp)* + cyclo[C(CHCH3)CHCHCHCH]*", "values": "as above"}, {"step": "Ni(EtCp)* → Ni* + (EtCp)*", "note": "Its top is the highest of several saddles.", "rev-vdW-DF2": [0.25, 0.63, 6.3, 7.3, 8.1], "r²SCAN+rVV10": [0.35, 0.67, 5.9, 6.9, 7.7], "optB88-vdW": [0.36, 0.71, 5.4, 6.6, 7.4], "RPBE": [0.85, 1.39, -1.8, 0.6, 2.4], "bonds_at_the_saddle": "Ni–C 2.78 Å", "log10_prefactor": 12.9}, {"step": "(EtCp)* → cyclo[C(CHCH3)CHCHCHCH]* + H*", "values": "as above"}, {"step": "cyclo[C(CHCH3)CHCHCHCH]* → cyclo[C(CHCH2)CHCHCHCH]* + H*", "times": "2", "values": "as above"}, {"step": "cyclo[C(CHCH2)CHCHCHCH]* → cyclo[C(CHCH)CHCHCHCH]* + H*", "times": "2", "values": "as above"}, {"step": "cyclo[C(CHCH)CHCHCHCH]* → cyclo[C(CHC)CHCHCHCH]* + H*", "times": "2", "values": "as above"}, {"step": "cyclo[C(CHC)CHCHCHCH]* → CHCHCHCHCCHC*", "times": "2", "values": "as above"}, {"step": "CHCHCHCHCCHC* → CCHCHCHCCHC* + H*", "times": "2", "values": "as above"}, {"step": "CCHCHCHCCHC* → CCHCHCHC* + CHC*", "times": "2", "values": "as above"}, {"step": "CHC* → CH* + C*", "times": "2/5", "rev-vdW-DF2": [0.44, 1.3, -0.6, 1.7, 3.4], "r²SCAN+rVV10": [0.66, 1.51, -2.8, -0.1, 1.8], "optB88-vdW": [0.42, 1.31, -0.7, 1.6, 3.3], "RPBE": [0.5, 1.35, -1.1, 1.3, 3.1], "bonds_at_the_saddle": "C–C 1.96 Å", "log10_prefactor": 13.2}, {"step": "CH* → C* + H*", "times": "2/5", "rev-vdW-DF2": [0.43, 1.3, 0.7, 3.0, 4.5], "r²SCAN+rVV10": [0.42, 1.27, 1.0, 3.2, 4.7], "optB88-vdW": [0.48, 1.36, 0.1, 2.5, 4.1], "RPBE": [0.58, 1.43, -0.7, 1.8, 3.5], "bonds_at_the_saddle": "C–H 1.73 Å", "log10_prefactor": 14.4}, {"step": "CHC* + C* → CCHC*", "times": "4/5", "rev-vdW-DF2": [-0.23, 1.04, 2.1, 4.0, 5.4], "r²SCAN+rVV10": [-0.21, 0.98, 2.7, 4.5, 5.8], "optB88-vdW": [-0.25, 1.03, 2.1, 4.1, 5.4], "RPBE": [-0.34, 0.99, 2.5, 4.4, 5.7], "bonds_at_the_saddle": "C–C 2.03 Å", "log10_prefactor": 13.1}, {"step": "CCHC* + CHC* → CCHCCHC*", "times": "4/5", "values": "as above"}, {"step": "CCHCCHC* + H* → CCHCHCHC*", "times": "4/5", "values": "as above"}, {"step": "2 H* → H2*, with no saddle by assumption", "times": "24/5", "values": "as above"}, {"step": "H2* → H2(g)", "times": "24/5", "values": "as above"}, {"step": "Ni* → Ni(s)", "reaction_energy_eV": {"rev-vdW-DF2": -1.17, "r²SCAN+rVV10": -1.26, "optB88-vdW": -1.11, "RPBE": -1.05}}]}, "by_thermodynamics": {"about": "Each reactant's most favourable overall reaction by itself or with the film, whatever its rate, among the calculated solids and this network's gases, by rev-vdW-DF2's free energy at 300 °C.", "Ni(EtCp)2": {"reaction": "Ni(EtCp)2(g) → Ni(s) + 19/2 C(s) + 9/2 CH4(g)", "electronic energy, and free energy at 200, 300 and 400 °C with each gas at 1 bar, in eV": {"rev-vdW-DF2": [-5.77, -7.82, -8.19, -8.54], "r²SCAN+rVV10": [-5.61, -7.66, -8.03, -8.39], "optB88-vdW": [-5.9, -7.95, -8.33, -8.68], "RPBE": [-4.84, -6.89, -7.26, -7.62]}, "agreement": "The functionals agree on the sign at 300 °C, where they differ by up to 1.07 eV, or 13% of its mean size."}, "O2": {"reaction": "2 Ni(s) + O2(g) → 2 NiO(s)", "electronic energy, and free energy at 200, 300 and 400 °C with each gas at 1 bar, in eV": {"rev-vdW-DF2": [-2.99, -2.14, -1.96, -1.79], "r²SCAN+rVV10": [-5.02, -4.16, -3.99, -3.82], "optB88-vdW": [-3.4, -2.54, -2.37, -2.2], "RPBE": [-2.08, -1.22, -1.05, -0.88]}, "agreement": "The functionals agree on the sign at 300 °C, where they differ by up to 2.94 eV, or 126% of its mean size."}, "NH3": {"reaction": "NH3(g) → 3/2 H2(g) + 1/2 N2(g)", "electronic energy, and free energy at 200, 300 and 400 °C with each gas at 1 bar, in eV": {"rev-vdW-DF2": [0.84, -0.01, -0.12, -0.24], "r²SCAN+rVV10": [0.99, 0.14, 0.03, -0.09], "optB88-vdW": [0.77, -0.08, -0.19, -0.31], "RPBE": [0.8, -0.05, -0.16, -0.28]}, "agreement": "The functionals disagree on the sign at 300 °C, where they differ by up to 0.22 eV, or 176% of its mean size."}}, "decomposition_in_the_gas": {"method": "Single points in Gaussian bases in our DFT code, on PBE0-D3(BJ) structures, for the single steps that a search with the learned potential OrbMol-v2 found likeliest. Saddles have transition-state theory's rates, and bonds that break without one a ceiling, from rejoining at every collision. The rates are for 10 Pa of the vapour in 100 Pa of N2, and are forward ones alone, so less is lost where the products rejoin. Surfaces, chains and routes of several steps aren't counted, and can be far faster. Against 5 measured rates of silanes' and aluminium alkyls' eliminations at high pressure, the rates were off by a mean factor of 18.1 in ωB97M-V, 19.8 in PBE0-D3(BJ) and 86.0 in r²SCAN-D4. As free-energy barriers, in ωB97M-V, 8 differences between them of over 0.2 eV (0.68 on average) were 29% off, and 100% had the right sign. So ωB97M-V missed our pass mark (tenfold, with differences under 50% off and 85% right in sign). No transition metal's rate was checked, nor the slowing at low pressure. These rates aren't in the simulation.", "Ni(EtCp)2": {"fastest_at_400_°C": "Ni(EtCp)2 → NiH(EtCp) + cyclo[C(CHCH3)CHCHCHCH]", "log10 of a ceiling on the calculated channels' forward rate per second at 200, 300 and 400 °C": {"ωB97M-V": [-12.8, -8.1, -4.6], "PBE0-D3(BJ)": [-11.4, -7.0, -3.7], "r²SCAN-D4": [-8.5, -4.0, -0.8], "ωB97M(2)": [-11.2, -6.0, -2.4]}}, "O2": {"fastest_at_400_°C": "O2 → 2 O", "log10 of a ceiling on the calculated channels' forward rate per second at 200, 300 and 400 °C": {"ωB97M-V": [-48.3, -38.7, -32.0], "PBE0-D3(BJ)": [-49.1, -39.4, -32.5], "r²SCAN-D4": [-51.4, -41.2, -34.1], "ωB97M(2)": [-47.9, -38.4, -31.7], "CCSD(T)": [-45.8, -36.6, -30.2]}}, "NH3": {"fastest_at_400_°C": "NH3 → NH2 + H", "log10 of a ceiling on the calculated channels' forward rate per second at 200, 300 and 400 °C": {"ωB97M-V": [-38.2, -29.6, -23.6], "PBE0-D3(BJ)": [-36.8, -28.6, -22.7], "r²SCAN-D4": [-36.3, -28.1, -22.3], "ωB97M(2)": [-38.4, -29.8, -23.8], "CCSD(T)": [-37.9, -29.4, -23.5]}}}}, "simulated_growth": {"about": "Simulated every 25 °C. Growth is the metal's atoms a nm² in the last cycle, and counts from 0.15. It's unlimited, as in chemical vapour deposition, if it's over 30 or if a dose of the precursor by itself still deposits over a quarter as much after 200 to 1,900 s of it, on the shared steps, which lack any traps or routes that this cycle's add. That deposit may then still be changing, by tenfold or more. What one reactant deposits otherwise is named at about that share, and etching is a net loss of the metal. Such rates assume an endless supply of gas. Self-limited growth needn't be saturated, since the cycle may clear the residues that stop a reactant by itself. A window is where growth is self-limited, the metal's share of the deposit is within 9 at.% of the film's, the precursor doesn't go on depositing with its residues, and no foreign solid is named. One is named only if it's favoured at the end of every dose (in unlimited growth, of the precursor's), among the elements and the incomplete set of compounds, nearly all binary, that were calculated. The face also has to hold over one atom a nm² of each of its foreign elements, even if only in whole ligands, so a solid may be favoured within a window too. Of several, the one that gains most for each of its atoms is named, though another may be more stable. Where the cycles swing, and no solid passes that test in all of them, one that passes it in over half of them is named. All four functionals put every checked deposition from a halide, a carbonyl or RuO4 too far uphill, by about half of its enthalpy's mean size, so a lack of growth, or etching, may be false even where they agree.", "doubt": "With no Hubbard U, rev-vdW-DF2 forms NiO from its elements with a static energy of -1.50 eV, 40% less in size than r²SCAN+rVV10's -2.51, so it may miss an oxide. The precursor's carbon has no sink in the model's main runs, so any that stays shuts the face, and limits the growth by assumption. A lack of deposition by the precursor alone, or a window's upper end, is therefore no sign that it's stable. In the other limit, if its carbon can also become graphite with no barrier, which may be too easy, the precursor alone first goes on depositing at 350 °C in rev-vdW-DF2. Only bare C atoms and chains become graphite, so any other fragments can jam the face, and delay that by over 100 K. NiO leaves as fast as its vapour pressure in the model allows at 550 to 650 °C in RPBE. That rate is an upper bound, and the pressure can be several powers of ten off, so any etching, onset or end of growth there is unsure. Near or below the simulated amounts of O*, DFT's layers rebuild the face or react, so their saturation is unsure, and a real face may go on reacting.", "rev-vdW-DF2": {"outcomes": {"50 °C": "no growth of Ni, with solid NiO favoured", "75 to 125 °C": "no growth of Ni, with solid C favoured", "150 °C": "self-limited growth, with solid C favoured", "175 to 650 °C": "self-limited growth"}, "°C": [100, 150, 200, 250, 300, 350, 400], "Ni in a cycle": [0, 1.4, 1.9, 1.9, 1.9, 2.2, 2.2], "Ni from the precursor alone, with no sink for its carbon": [0, 0, 0, 0, 0, 0, 0], "Ni from the precursor alone, if its residues can form solids, and its carbon graphite, with no barrier": [0, 0, 0, 0, 0, 2.5, 3.4], "C left in broken ligands by its first dose": [21, 21, 20, 25, 25, 25, 25], "at_125_°C_where_the_cycles_give_no_growth": {"left_on_each_nm2": {"O*": 10, "NiO(EtCp)*": 2.3, "CCHC*": 0.15, "CHCCHC*": 0.057}}}, "r²SCAN+rVV10": {"outcomes": {"50 to 100 °C": "no growth of Ni, with solid NiO favoured", "125 °C": "self-limited growth, with solid C favoured", "150 to 175 °C": "no growth of Ni, with solid NiO favoured", "200 °C": "self-limited growth, with solid C favoured", "225 to 650 °C": "self-limited growth"}, "°C": [100, 150, 200, 250, 300, 350, 400], "Ni in a cycle": [0, 0, 1.6, 1.9, 1.8, 1.8, 1.8], "Ni from the precursor alone, with no sink for its carbon": [0, 0, 0, 0, 0, 0, 0], "Ni from the precursor alone, if its residues can form solids, and its carbon graphite, with no barrier": [0, 0, 0, 0, 0, 2.5, 4.6], "earlier_cycles_that_did_grow_where_the_last_doesn't,_if_ten_or_more": {"175 °C": 26}, "C left in broken ligands by its first dose": [21, 21, 21, 25, 25, 25, 24], "at_100_°C_where_the_cycles_give_no_growth": {"left_on_each_nm2": {"O*": 13, "NiO(EtCp)*": 2.2, "CHCCHC*": 0.39}}}, "optB88-vdW": {"outcomes": {"50 to 150 °C": "no growth of Ni, with solid NiO favoured", "175 to 650 °C": "self-limited growth"}, "°C": [100, 150, 200, 250, 300, 350, 400], "Ni in a cycle": [0, 0, 1.9, 2.0, 2.0, 2.2, 2.1], "Ni from the precursor alone, with no sink for its carbon": [0, 0, 0, 0, 0, 0, 0], "Ni from the precursor alone, if its residues can form solids, and its carbon graphite, with no barrier": [0, 0, 0, 0, 0, 2.5, 2.8], "C left in broken ligands by its first dose": [21, 20, 19, 25, 25, 25, 25], "at_150_°C_where_the_cycles_give_no_growth": {"left_on_each_nm2": {"O*": 9.5, "NiO(EtCp)*": 2.3, "CCHC*": 0.11}}}, "RPBE": {"outcomes": {"50 to 200 °C": "no growth of Ni, with solid NiO favoured", "225 to 575 °C": "no growth of Ni", "600 to 650 °C": "etching"}, "°C": [100, 150, 200, 250, 300, 350, 400], "Ni in a cycle": [0, 0, 0, 0, 0, 0, 0], "Ni from the precursor alone, with no sink for its carbon": [0, 0, 0, 0, 0, 0, 0], "Ni from the precursor alone, if its residues can form solids, and its carbon graphite, with no barrier": [0, 0, 0, 0, 0, 0, 0], "C left in broken ligands by its first dose": [0, 0, 0, 0, 0, 0, 0], "at_400_°C_where_the_cycles_give_no_growth": {"left_on_each_nm2": {"O*": 5.2}}}, "rev-vdW-DF2, if every adsorbate crowds every other": {"50 to 100 °C": "no growth of Ni, with solid NiO favoured", "125 to 200 °C": "no growth of Ni, with solid C favoured", "225 to 350 °C": "self-limited growth, with solid C favoured", "375 to 650 °C": "self-limited growth"}}, "one_simulated_cycle": {"about": "Cycle 3 of rev-vdW-DF2's simulation at 300 °C, on each nm². Only the largest amounts are given.", "doses": [{"dose": "Ni(EtCp)2", "gases_given_off_less_taken_up": {"H2(g)": 11, "CO(g)": 4.5, "Ni(EtCp)2(g)": -1.9, "CO2(g)": 1.3, "H2O(g)": 0.8}, "left_after_its_purge": {"CCHCHCHC*": 3.9, "CO*": 0.99, "O*": 0.5, "CCHCCHC*": 0.12, "CCHCHC*": 0.09}}, {"dose": "O2", "gases_given_off_less_taken_up": {"O2(g)": -26, "CO2(g)": 22, "H2(g)": 4.6, "H2O(g)": 1.5}, "left_after_its_purge": {"O*": 9.5}}, {"dose": "NH3", "gases_given_off_less_taken_up": {"H2O(g)": 0.014, "NH3(g)": -0.0092}, "left_after_its_purge": {"O*": 9.4}}]}, "simulated_window_up_to_400_°C": {"rev-vdW-DF2": "175 to 400 °C", "r²SCAN+rVV10": "225 to 400 °C", "optB88-vdW": "175 to 400 °C", "RPBE": "none", "agreement": "The functionals disagree on whether there is one.", "rev-vdW-DF2, if every adsorbate crowds every other": "375 to 400 °C", "what the precursor's own deposition leaves of each window if its carbon can also become graphite with no barrier": {"rev-vdW-DF2": "175 to 325 °C", "r²SCAN+rVV10": "225 to 300 °C", "optB88-vdW": "175 to 325 °C"}, "caveat": "Within rev-vdW-DF2's window, a long dose of the precursor by itself favours solid C. It might go on decomposing on that solid, which the model can't show, so a real window may end far lower.", "solids_within_a_cycle": "At 300 °C rev-vdW-DF2 favours solid C after Ni(EtCp)2, by 0.93 eV an atom; and NiO after O2, by 0.41 eV an atom; and NiO after NH3, by 0.06 eV an atom. The model keeps such atoms on top, for another dose to remove, so a real film may be less pure, or that solid.", "self-limited growth, without the window's other conditions": {"rev-vdW-DF2": "150 to 400 °C", "r²SCAN+rVV10": "125 and 200 to 400 °C", "optB88-vdW": "175 to 400 °C", "RPBE": "none"}}}